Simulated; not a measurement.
{"material": "Mg₀.₃₇₅Zn₀.₆₂₅O/ZnO on Mg₀.₃₇₅Zn₀.₆₂₅O(0001)", "family": "junctions of wurtzite nitrides and oxides", "design": {"substrate": "Mg0.375Zn0.625O", "face": "0001", "first": "Mg0.375Zn0.625O", "second": "ZnO"}, "junction": "Mg₀.₃₇₅Zn₀.₆₂₅O/ZnO on Mg₀.₃₇₅Zn₀.₆₂₅O(0001)", "substrate": "Mg0.375Zn0.625O", "face": "0001", "method": "VASP. Each layer is strained to the substrate's lattice and relaxed in r²SCAN+rVV10. Its band edges are HSE06's, plus the shift that spin–orbit coupling gives the valence edge in r²SCAN. A superlattice of the two, relaxed in r²SCAN, lines them up. An alloy's conduction edge is the centre of its lowest unfolded valley.", "check_against_measurements": {"summary": "Against ten measured wurtzite junctions, all with GaN or ZnO as one side, changes in the barrier for holes were worse than predicting none. That comes from ScAlN on GaN, which missed a second-hand value (Jin et al., 2020, as quoted by Lonergan et al., 2026) by 0.79 eV. Our DFT code gives the same barrier within 0.01, and the cause is unchecked. Scandium was left out of these rules after that was seen. The other nine missed by 0.07 on average, where their measured barriers average only 0.11 and none is over 0.25, so they miss the bar too. Of four barriers for electrons, two came out at about half the measured value, and one at over twice it. Larger barriers are unchecked, and the gaps weren't scored.", "properties": {"barrier for electrons": {"bar": "missed, with only four measured junctions against the six needed, which were 0.18 eV off on barriers that average 0.33", "least_change_taken_as_resolved": "0.35 eV"}, "barrier for holes": {"bar": "missed, with an error in a change of 0.25 eV, or 0.09 without one junction with scandium, where predicting no change has 0.17 and the bar is half of that", "least_change_taken_as_resolved": "0.35 eV"}}, "failed": {"barrier for holes, counting one junction with scandium, which was then left out of the family": "an error in a change of 0.25 eV, against a bar of 0.09 and 0.17 for predicting no change"}}, "limits": "The atoms are at rest and the interfaces abrupt. Each layer is taken as coherent and uniform, whether or not it could be grown so. This method's gaps are mostly too small, by up to about 0.3 eV in cubic III–V compounds, 0.5 in cubic II–VI ones and 0.9 in ZnO, so it can close a narrow gap that is really open. On this polar face the layers' polarisation gives them fields. The barriers are the steps at the interfaces, without those. An alloy's small cell can split its top valence bands without any strain, which lifts its valence edge. The small cell also mixes the valleys, so the conduction edge can lie 0.3 eV above the cell's lowest level, and is then uncertain by about 0.1. The line-up is the mean over two cuts of the alloy's cell, of which the first is shown.", "definition": "A barrier is the step in energy that a carrier meets in passing from the first layer into the second, as the mean of the superlattice's two interfaces. For electrons it is the second layer's conduction edge less the first's, and for holes the first layer's valence edge less the second's.", "barriers_eV": {"HSE06": {"electrons": -0.536, "holes": -0.323}, "HSE06 with spin–orbit coupling": {"electrons": -0.536, "holes": -0.333}}, "alignment_as_calculated": "of type I, with both carriers in the second layer, though its smaller barrier is near enough to zero for the method's error to change the type", "fields_along_0001_in_the_superlattices_layers_MV_per_cm": [1.2, -1.2], "first_layer": {"material": "Mg0.375Zn0.625O", "cell": "one special quasirandom structure of 32 atoms", "unstrained_a_by_Vegards_law_A": 3.231, "mean_strain_in_plane_percent": 0.0, "strain_along_growth_axis_percent": -0.55, "mean_tensile_stress_in_plane_GPa": -0.8, "mean_bond_lengths_A": {"Mg–O": 1.957, "Zn–O": 1.973}, "band_gap_eV": {"HSE06": 3.351, "HSE06 with spin–orbit coupling": 3.341}, "HSE06_valleys_above_conduction_edge_eV": {"Γ": [0.0], "U": [4.44, 4.43, 4.43], "M": [5.12, 5.11, 5.11], "K": [5.95]}, "r2SCAN_splitting_of_top_two_valence_bands_by_strain_and_the_cells_low_symmetry_eV": 0.038, "structure_before_relaxing": {"cell_A": [[6.462, 0.0, 0.0], [-3.231, 5.596, 0.0], [0.0, 0.0, 10.416]], "symbols": ["Mg", "O", "Zn", "O", "Zn", "O", "Mg", "O", "Zn", "O", "Mg", "O", "Zn", "O", "Zn", "O", "Zn", "O", "Zn", "O", "Zn", "O", "Mg", "O", "Zn", "O", "Zn", "O", "Mg", "O", "Mg", "O"], "positions_A": [[0.0, 1.865, 1.302], [0.0, 1.865, 3.255], [1.616, 0.933, 3.906], [1.616, 0.933, 0.651], [0.0, 1.865, 6.51], [0.0, 1.865, 8.463], [1.616, 0.933, 9.114], [1.616, 0.933, 5.859], [-1.616, 4.664, 1.302], [-1.616, 4.664, 3.255], [0.0, 3.731, 3.906], [0.0, 3.731, 0.651], [-1.616, 4.664, 6.51], [-1.616, 4.664, 8.463], [0.0, 3.731, 9.114], [0.0, 3.731, 5.859], [3.231, 1.865, 1.302], [3.231, 1.865, 3.255], [4.846, 0.933, 3.906], [4.846, 0.933, 0.651], [3.231, 1.865, 6.51], [3.231, 1.865, 8.463], [4.846, 0.933, 9.114], [4.846, 0.933, 5.859], [1.616, 4.664, 1.302], [1.616, 4.664, 3.255], [3.231, 3.731, 3.906], [3.231, 3.731, 0.651], [1.616, 4.664, 6.51], [1.616, 4.664, 8.463], [3.231, 3.731, 9.114], [3.231, 3.731, 5.859]]}, "structure_after_relaxing": {"cell_A": [[6.462, 0.0, 0.0], [-3.231, 5.596, 0.0], [0.0, 0.0, 10.359]], "symbols": ["Mg", "O", "Zn", "O", "Zn", "O", "Mg", "O", "Zn", "O", "Mg", "O", "Zn", "O", "Zn", "O", "Zn", "O", "Zn", "O", "Zn", "O", "Mg", "O", "Zn", "O", "Zn", "O", "Mg", "O", "Mg", "O"], "positions_A": [[-0.0, 1.861, 1.271], [-0.001, 1.877, 3.234], [1.593, 0.927, 3.881], [1.601, 0.937, 0.635], [-0.007, 1.888, 6.48], [-0.001, 1.862, 8.461], [1.626, 0.932, 9.024], [1.608, 0.928, 5.863], [-1.626, 4.675, 1.275], [-1.613, 4.659, 3.256], [-0.005, 3.728, 3.859], [0.0, 3.729, 0.682], [-1.603, 4.641, 6.465], [-1.62, 4.663, 8.444], [0.015, 3.746, 9.051], [0.014, 3.736, 5.821], [3.225, 1.846, 1.278], [3.224, 1.853, 3.259], [4.861, 0.94, 3.876], [4.854, 0.938, 0.643], [3.237, 1.866, 6.463], [3.232, 1.866, 8.444], [4.837, 0.931, 9.033], [4.853, 0.927, 5.858], [1.62, 4.679, 1.288], [1.61, 4.662, 3.271], [3.235, 3.727, 3.867], [3.225, 3.724, 0.649], [1.614, 4.661, 6.451], [1.632, 4.671, 8.415], [3.23, 3.726, 9.037], [3.226, 3.731, 5.852]]}}, "second_layer": {"material": "ZnO", "cell": "four atoms", "unstrained_a_by_Vegards_law_A": 3.228, "mean_strain_in_plane_percent": 0.09, "strain_along_growth_axis_percent": -0.13, "mean_tensile_stress_in_plane_GPa": 0.1, "mean_bond_lengths_A": {"Zn–O": 1.97}, "band_gap_eV": {"HSE06": 2.492, "HSE06 with spin–orbit coupling": 2.472}, "HSE06_valleys_above_conduction_edge_eV": {"Γ": [0.0], "U": [4.82, 4.82, 4.82], "M": [5.34, 5.34, 5.34], "K": [6.88]}, "r2SCAN_splitting_of_top_two_valence_bands_eV": 0.036, "structure_before_relaxing": {"cell_A": [[3.231, 0.0, 0.0], [-1.616, 2.798, 0.0], [0.0, 0.0, 5.211]], "symbols": ["Zn", "O", "Zn", "O"], "positions_A": [[0.0, 1.865, 1.303], [0.0, 1.865, 3.257], [1.616, 0.933, 3.908], [1.616, 0.933, 0.651]]}, "structure_after_relaxing": {"cell_A": [[3.231, 0.0, 0.0], [-1.616, 2.798, 0.0], [0.0, 0.0, 5.207]], "symbols": ["Zn", "O", "Zn", "O"], "positions_A": [[0.0, 1.865, 1.29], [-0.0, 1.865, 3.266], [1.615, 0.933, 3.894], [1.616, 0.933, 0.663]]}}, "superlattice_before_relaxing": {"cell_A": [[6.462, 0.0, 0.0], [-3.231, 5.596, 0.0], [0.0, 0.0, 31.161]], "symbols": ["Mg", "O", "Zn", "O", "Zn", "O", "Mg", "O", "Zn", "O", "Mg", "O", "Zn", "O", "Zn", "O", "Zn", "O", "Zn", "O", "Zn", "O", "Mg", "O", "Zn", "O", "Zn", "O", "Mg", "O", "Mg", "O", "Mg", "O", "Zn", "O", "Zn", "O", "Mg", "O", "Zn", "O", "Zn", "O", "Zn", "O", "Zn", "O", "Zn", "O", "Zn", "O", "Zn", "O", "Zn", "O", "Zn", "O", "Zn", "O", "Zn", "O", "Zn", "O", "Zn", "O", "Zn", "O", "Zn", "O", "Zn", "O", "Zn", "O", "Zn", "O", "Zn", "O", "Zn", "O", "Zn", "O", "Zn", "O", "Zn", "O", "Zn", "O", "Zn", "O", "Zn", "O", "Zn", "O", "Zn", "O"], "positions_A": [[-0.0, 1.861, 1.271], [-0.001, 1.877, 3.234], [1.593, 0.927, 3.881], [1.601, 0.937, 0.635], [-0.007, 1.888, 6.48], [-0.001, 1.862, 8.461], [1.626, 0.932, 9.024], [1.608, 0.928, 5.863], [-1.626, 4.675, 1.275], [-1.613, 4.659, 3.256], [-0.005, 3.728, 3.859], [0.0, 3.729, 0.682], [-1.603, 4.641, 6.465], [-1.62, 4.663, 8.444], [0.015, 3.746, 9.051], [0.014, 3.736, 5.821], [3.225, 1.846, 1.278], [3.224, 1.853, 3.259], [4.861, 0.94, 3.876], [4.854, 0.938, 0.643], [3.237, 1.866, 6.463], [3.232, 1.866, 8.444], [4.837, 0.931, 9.033], [4.853, 0.927, 5.858], [1.62, 4.679, 1.288], [1.61, 4.662, 3.271], [3.235, 3.727, 3.867], [3.225, 3.724, 0.649], [1.614, 4.661, 6.451], [1.632, 4.671, 8.415], [3.23, 3.726, 9.037], [3.226, 3.731, 5.852], [-0.0, 1.861, 11.63], [-0.001, 1.877, 13.593], [1.593, 0.927, 14.24], [1.601, 0.937, 10.994], [-1.626, 4.675, 11.634], [-1.613, 4.659, 13.615], [-0.005, 3.728, 14.218], [0.0, 3.729, 11.041], [3.225, 1.846, 11.637], [3.224, 1.853, 13.618], [4.861, 0.94, 14.235], [4.854, 0.938, 11.001], [1.62, 4.679, 11.647], [1.61, 4.662, 13.63], [3.235, 3.727, 14.226], [3.225, 3.724, 11.008], [0.0, 1.865, 16.829], [-0.0, 1.865, 18.805], [1.615, 0.933, 19.432], [1.616, 0.933, 16.201], [0.0, 1.865, 22.036], [-0.0, 1.865, 24.012], [1.615, 0.933, 24.64], [1.616, 0.933, 21.408], [0.0, 1.865, 27.243], [-0.0, 1.865, 29.22], [1.615, 0.933, 29.847], [1.616, 0.933, 26.616], [-1.615, 4.664, 16.829], [-1.616, 4.664, 18.805], [-0.0, 3.731, 19.432], [0.0, 3.731, 16.201], [-1.615, 4.664, 22.036], [-1.616, 4.664, 24.012], [-0.0, 3.731, 24.64], [0.0, 3.731, 21.408], [-1.615, 4.664, 27.243], [-1.616, 4.664, 29.22], [-0.0, 3.731, 29.847], [0.0, 3.731, 26.616], [3.231, 1.865, 16.829], [3.231, 1.865, 18.805], [4.846, 0.933, 19.432], [4.847, 0.933, 16.201], [3.231, 1.865, 22.036], [3.231, 1.865, 24.012], [4.846, 0.933, 24.64], [4.847, 0.933, 21.408], [3.231, 1.865, 27.243], [3.231, 1.865, 29.22], [4.846, 0.933, 29.847], [4.847, 0.933, 26.616], [1.616, 4.664, 16.829], [1.615, 4.664, 18.805], [3.231, 3.731, 19.432], [3.231, 3.731, 16.201], [1.616, 4.664, 22.036], [1.615, 4.664, 24.012], [3.231, 3.731, 24.64], [3.231, 3.731, 21.408], [1.616, 4.664, 27.243], [1.615, 4.664, 29.22], [3.231, 3.731, 29.847], [3.231, 3.731, 26.616]]}, "superlattice_after_relaxing": {"cell_A": [[6.462, 0.0, 0.0], [-3.231, 5.596, 0.0], [0.0, 0.0, 31.161]], "symbols": ["Mg", "O", "Zn", "O", "Zn", "O", "Mg", "O", "Zn", "O", "Mg", "O", "Zn", "O", "Zn", "O", "Zn", "O", "Zn", "O", "Zn", "O", "Mg", "O", "Zn", "O", "Zn", "O", "Mg", "O", "Mg", "O", "Mg", "O", "Zn", "O", "Zn", "O", "Mg", "O", "Zn", "O", "Zn", "O", "Zn", "O", "Zn", "O", "Zn", "O", "Zn", "O", "Zn", "O", "Zn", "O", "Zn", "O", "Zn", "O", "Zn", "O", "Zn", "O", "Zn", "O", "Zn", "O", "Zn", "O", "Zn", "O", "Zn", "O", "Zn", "O", "Zn", "O", "Zn", "O", "Zn", "O", "Zn", "O", "Zn", "O", "Zn", "O", "Zn", "O", "Zn", "O", "Zn", "O", "Zn", "O"], "positions_A": [[-0.006, 1.852, 1.27], [-0.005, 1.877, 3.227], [1.59, 0.927, 3.879], [1.598, 0.929, 0.659], [-0.007, 1.886, 6.478], [0.005, 1.857, 8.455], [1.633, 0.933, 9.019], [1.61, 0.93, 5.858], [-1.622, 4.662, 1.277], [-1.615, 4.656, 3.256], [-0.014, 3.722, 3.864], [-0.007, 3.71, 0.676], [-1.605, 4.643, 6.468], [-1.618, 4.665, 8.442], [0.02, 3.745, 9.047], [0.013, 3.736, 5.819], [3.223, 1.844, 1.281], [3.223, 1.854, 3.259], [4.859, 0.935, 3.877], [4.849, 0.929, 0.662], [3.24, 1.866, 6.466], [3.238, 1.866, 8.441], [4.841, 0.931, 9.028], [4.853, 0.919, 5.857], [1.605, 4.663, 1.285], [1.597, 4.655, 3.269], [3.228, 3.728, 3.872], [3.221, 3.719, 0.665], [1.609, 4.657, 6.456], [1.639, 4.673, 8.411], [3.234, 3.724, 9.031], [3.22, 3.734, 5.853], [0.006, 1.864, 11.626], [0.004, 1.897, 13.583], [1.601, 0.943, 14.221], [1.606, 0.947, 10.981], [-1.616, 4.684, 11.623], [-1.602, 4.67, 13.602], [0.003, 3.744, 14.219], [0.008, 3.728, 11.031], [3.233, 1.856, 11.622], [3.233, 1.87, 13.599], [4.867, 0.947, 14.22], [4.865, 0.947, 10.987], [1.626, 4.686, 11.632], [1.609, 4.672, 13.609], [3.235, 3.745, 14.211], [3.234, 3.734, 10.992], [0.001, 1.882, 16.832], [0.0, 1.869, 18.81], [1.616, 0.935, 19.436], [1.614, 0.94, 16.201], [-0.0, 1.865, 22.043], [-0.001, 1.862, 24.021], [1.614, 0.93, 24.648], [1.615, 0.932, 21.415], [-0.003, 1.86, 27.252], [-0.006, 1.86, 29.232], [1.617, 0.922, 29.845], [1.612, 0.927, 26.625], [-1.61, 4.666, 16.828], [-1.615, 4.666, 18.807], [0.001, 3.735, 19.437], [0.001, 3.739, 16.181], [-1.616, 4.663, 22.044], [-1.617, 4.661, 24.022], [-0.001, 3.727, 24.647], [-0.0, 3.731, 21.416], [-1.618, 4.657, 27.247], [-1.62, 4.653, 29.223], [-0.005, 3.73, 29.853], [-0.003, 3.724, 26.624], [3.232, 1.872, 16.823], [3.231, 1.868, 18.803], [4.846, 0.935, 19.435], [4.851, 0.941, 16.201], [3.231, 1.865, 22.044], [3.23, 1.862, 24.022], [4.846, 0.93, 24.648], [4.846, 0.932, 21.414], [3.228, 1.86, 27.244], [3.227, 1.859, 29.219], [4.835, 0.922, 29.847], [4.845, 0.928, 26.625], [1.612, 4.667, 16.824], [1.615, 4.666, 18.804], [3.231, 3.733, 19.434], [3.233, 3.738, 16.196], [1.615, 4.663, 22.044], [1.614, 4.661, 24.022], [3.23, 3.728, 24.647], [3.231, 3.73, 21.414], [1.613, 4.658, 27.246], [1.61, 4.655, 29.223], [3.225, 3.722, 29.848], [3.228, 3.726, 26.623]]}, "run_times": ["r²SCAN+rVV10 relaxation of a strained layer in VASP, 2 runs (4 to 32 atoms): 184 to 2,287 s each on 16 vCPUs (AMD EPYC).", "r²SCAN and HSE06 levels of a strained layer in VASP, 2 runs (4 to 32 atoms): 570 to 2,394 s each on 16 vCPUs (AMD EPYC, Intel Xeon).", "r²SCAN levels of a strained layer, without and with spin–orbit coupling, in VASP, 2 runs (4 to 32 atoms): 49 to 923 s each on 16 vCPUs (AMD EPYC).", "r²SCAN relaxation of the superlattice in VASP, 2 runs (96 atoms): 2,521 to 3,168 s each on 60 vCPUs (AMD EPYC, Intel Xeon)."]}